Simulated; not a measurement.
{"formula": "Fe2AlO2(BO3)", "space_group": "Pbam", "property": "magnetic ground state among collinear orders", "method": {"name": "r²SCAN+U (U = 2.5 eV on Fe)", "program": "dft", "known_error": "On oxides and halides with a U in our tests, it told rightly whether a magnet has a net moment or is an antiferromagnet in 158 of 184, missed measured ordered moments by 0.3 μB on average, and gave an order to 10 of 11 that really have none. Its competing phases and elements may have used any of our builds. Put on one zero, their energies agreed within 0.13 meV per atom in nine of ten, but about one magnetic run in fifty ended in another state."}, "notes": ["The moments are spins alone, and a site's is that within a sphere whose radius is about 0.4 of its atom's shortest bond.", "A label such as Fe1 counts that element's sites, in the structure's order.", "In our tests on oxides, the gap in r²SCAN with a U missed measured ones by 0.5 eV on average, and was about as often too wide as too narrow."], "caution": "Some of these results are doubtful; see the notes after them.", "values": {"magnetic_order": "ferrimagnetic", "kind_of_order_is_decided_in_this_method": false, "net_moment_μB_per_formula_unit": 4.0, "magnetisation_T": 0.55, "site_moments_μB": {"Fe1": -3.4, "Fe2": 3.39, "Fe3": 3.37, "O2": 0.1, "O3": 0.07, "O4": -0.04, "O5": 0.04}, "list_of_orders": [{"order": "the ground state's order (spins opposed in none of the Fe1–Fe1 pairs at 2.93 Å, none of the Fe2–Fe3 pairs at 3.13 Å, all of the Fe1–Fe3 pairs at 3.30 Å and none of the Fe3–Fe3 pairs at 4.83 Å)", "energy_meV_per_magnetic_atom": -13.2}, {"order": "spins opposed in none of the Fe1–Fe1 pairs at 2.93 Å, none of the Fe2–Fe3 pairs at 3.13 Å, all of the Fe1–Fe3 pairs at 3.30 Å and all of the Fe3–Fe3 pairs at 4.83 Å", "energy_meV_per_magnetic_atom": -12.8}, {"order": "spins opposed in none of the Fe1–Fe1 pairs at 2.93 Å, half of the Fe2–Fe3 pairs at 3.13 Å, all of the Fe1–Fe3 pairs at 3.30 Å and none of the Fe3–Fe3 pairs at 4.83 Å", "energy_meV_per_magnetic_atom": -12.3}, {"order": "spins opposed in all of the Fe1–Fe1 pairs at 2.93 Å, half of the Fe2–Fe3 pairs at 3.13 Å, all of the Fe1–Fe3 pairs at 3.30 Å and none of the Fe3–Fe3 pairs at 4.83 Å", "energy_meV_per_magnetic_atom": -11.2}, {"order": "parallel spins", "energy_meV_per_magnetic_atom": 0}]}, "structure": {"cell": {"a": 9.604, "b": 12.112, "c": 2.927}, "sites": [["Fe", "2a", 0, 0, 0], ["Fe", "2d", 0, 0.5, 0.5], ["Fe", "4g", 0.0094, 0.2714, 0], ["Al", "4h", 0.2411, 0.8851, 0.5], ["B", "4h", 0.2427, 0.1362, 0.5], ["O", "4g", 0.1146, 0.8591, 0], ["O", "4g", 0.1332, 0.4138, 0], ["O", "4h", 0.115, 0.6376, 0.5], ["O", "4h", 0.1684, 0.0383, 0.5], ["O", "4h", 0.1748, 0.2364, 0.5]], "relaxed_in": "r²SCAN+U (U = 2.5 eV on Fe)", "starting_structure": "a calculated one from the Materials Project"}, "ground_state": {"method": "r²SCAN+U", "program": "dft", "energy_above_hull_meV_per_atom": 1}, "notes_on_the_results": {"notes": ["By their coarse meshes of k-points, the list's energies can be several meV off.", "The lowest calculated mixture of competing phases rests on the fitted energy of Fe, with which that metal's compounds are usually off by 0.1 eV for each of its atoms, and seldom by over 0.3. Alloys and other metal-rich compounds of Fe are left out in r²SCAN+U, and one of them might lower the mixture.", "The magnetic order is undecided, since the lowest states are too close to rank with confidence. One of them has opposed spins and no net moment, and the values are for another. Spins are parallel out to 3.13 Å, and opposed in all of the Fe1–Fe3 pairs at 3.29 Å and in all at 4.40 Å.", "This is the lowest state found from 51 collinear starts. The list's distances and energies, per Fe, are from rougher runs with fewer k-points, on the structure relaxed from parallel spins. With the two compared states relaxed and with the full k-points, this state lies 13.5 meV per Fe below parallel spins. In rougher runs, whose k-points may differ, another magnetic order lies only 2.2 meV per Fe above the one that is given, and has a gap in r²SCAN+U that is about 0.6 eV wider. The list leaves out further states, from −11.3 up.", "The electrons with a U may settle in several states, and this is the lowest that a search found in this cell."]}}